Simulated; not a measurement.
{"material": "amorphous Y₀.₇Nd₀.₃O₁.₅ on monolayer WSe₂", "family": "amorphous insulators on monolayer channels", "design": {"channel": "WSe2", "host": "Y", "guest": "Nd", "share": 0.3, "nitrogen": 0}, "what": "one periodic stack of amorphous Y₀.₇Nd₀.₃O₁.₅ and monolayer WSe₂, with two interfaces", "formula": "Nd14W12Y32H8O73Se24", "method": "A stack is periodic, with one perfect trigonal prismatic sheet of 12 formula units between the two faces of a film of the insulator. The film was melted and quenched alone by the learned potential PET-MAD, with every mass set to 25 u, and four hydrogens on each face, which extra anions balance (two H₂O in an oxide). Restraints kept it within 21 Å, the anions apart, and each hydrogen on an anion near its face. That potential, with D3's dispersion, laid the sheet on the film and set the stack's height. Then r²SCAN+rVV10 relaxed its atoms for up to about eight steps at Γ, and r²SCAN at one other k-point lined up the sheet and the film's middle by the potentials at their atoms. The insulator's edges are medians over 6 cells of the glass alone, which PET-MAD quenched and r²SCAN relaxed. They are from PBE0 with 1/ε∞ of exact exchange, in one snapshot of PET-MAD's zero-point and 300 K vibrations. The sheet is cut from the 2H crystal, as r²SCAN+rVV10 relaxes that. Its edges are the free sheet's in HSE06, each moved as spin–orbit coupling moves r²SCAN's. The code is our DFT code, but for the crystal, the spin–orbit shifts and the glass's ε∞, which are VASP's.", "check_against_measurements": {"summary": "This method failed its check, against 20 barriers for holes by photoemission on MoS₂ and WS₂ of one or more layers. A change of insulator was 1.31 eV off (root mean square), where 0.5 was allowed and predicting no change gives 1.28. The values were 1.0 eV off, and the worst, one each of TiO₂ and ZnO, 2.5 eV. Three changes of channel on silica were 0.95 eV off, against 0.57. Six conduction edges by internal photoemission were from 0.4 eV too low to 1.4 eV too high. These figures are from before hydrogen was tethered to the anions in the melt. The channel's gap, which the barrier for electrons subtracts, is unchecked, as are the density, the permittivity and the bonds.", "properties": {}}, "known_limit": "Where our DFT code holds a lanthanide's 4f shell in the core, it uses pslibrary's PAW files with an added f projector. That projector was set by agreement with VASP, so a repeat in VASP isn't wholly independent.", "caveats": ["The barriers rest on the dipoles of the film's faces, which the potential and the assumed amount of hydrogen set, and the standard errors leave that out. The potential feels no long-range field, and nothing keeps a film unpolarised. So a stack's barriers are for the film's middle, between faces whose own can differ by 2 eV. An insulator that is grown on a sheet may meet it quite differently, and its screening of the sheet's gap isn't included.", "A stack has a gap if r²SCAN gives it over 0.3 eV at its one k-point. The others are averaged in, and the mean is unsound if they are the majority.", "The learned potential treated Nd as La. DFT has Nd with its 4f shell in the core, so the edges leave out any 4f levels.", "By our own rule, a cell is partly crystallised if its cations' strongest Bragg peak is over half a perfect crystal's. Glassy ones have 0.15 to 0.4 of it, and some lie between.", "The hybrid's gaps of these glasses can miss those of real films by about 2 eV either way. Silica's is 9.9 eV against a measured 8.9 (Afanas'ev and Stesmans, 2000).", "The quick quench leaves defects in some films, such as molecules of water, or silicon with under four anions."], "this_stack": {"electron_barrier_ev": 2.737, "hole_barrier_ev": 0.819, "r2scan_gap_at_one_k_point_ev": 1.375}, "mean_of_all_stacks": {"electron_barrier_ev": 2.738, "hole_barrier_ev": 0.817, "percent_with_a_gap": 100.0}, "partly_crystallised": false, "strongest_bragg_peak_of_the_cations": 0.258, "closest_pair_across_without_hydrogen": {"atoms": "Se–O", "angstrom": 2.98}, "hydrogens_on_no_anion": 0, "oxygens_with_two_or_more_hydrogens": 0, "quench_ps": 14.7, "structure_from_learned_potential": {"lattice_angstrom": [[11.424, 0.0, 0.0], [-5.712, 9.894, 0.0], [0.0, 0.0, 25.555]], "sites_fractional": [["W", 0.1389, 0.641, 0.0562], ["Se", 0.8064, 0.3074, 0.9902], ["Se", 0.8073, 0.3085, 0.1196], ["W", 0.3076, 0.9758, 0.0566], ["Se", 0.9739, 0.6409, 0.9902], ["Se", 0.9711, 0.64, 0.1206], ["W", 0.1424, 0.1406, 0.0555], ["Se", 0.8072, 0.8072, 0.99], ["Se", 0.8072, 0.8084, 0.1211], ["W", 0.3082, 0.4748, 0.0562], ["Se", 0.9746, 0.1399, 0.9901], ["Se", 0.9745, 0.1396, 0.1184], ["W", 0.4768, 0.8101, 0.0568], ["Se", 0.1419, 0.476, 0.9906], ["Se", 0.1385, 0.4722, 0.1195], ["W", 0.4737, 0.3077, 0.0562], ["Se", 0.1403, 0.9716, 0.9914], ["Se", 0.1395, 0.9735, 0.1213], ["W", 0.6417, 0.6422, 0.0559], ["Se", 0.3088, 0.3092, 0.9911], ["Se", 0.3071, 0.3078, 0.1214], ["W", 0.806, 0.9731, 0.0551], ["Se", 0.4739, 0.6432, 0.9919], ["Se", 0.4752, 0.6415, 0.1213], ["W", 0.6401, 0.1407, 0.0556], ["Se", 0.308, 0.8088, 0.9928], ["Se", 0.3077, 0.8079, 0.1209], ["W", 0.8069, 0.4748, 0.0553], ["Se", 0.473, 0.141, 0.9908], ["Se", 0.4748, 0.142, 0.1214], ["W", 0.9725, 0.8068, 0.0558], ["Se", 0.6402, 0.4741, 0.9912], ["Se", 0.6412, 0.4751, 0.1209], ["W", 0.9731, 0.3071, 0.0545], ["Se", 0.6399, 0.9743, 0.9904], ["Se", 0.6431, 0.9768, 0.1215], ["O", 0.6123, 0.5484, 0.609], ["Y", 0.014, 0.6165, 0.491], ["O", 0.0318, 0.6509, 0.7608], ["O", 0.5892, 0.9258, 0.4863], ["Y", 0.1553, 0.199, 0.3692], ["Y", 0.3481, 0.3384, 0.475], ["Y", 0.4189, 0.5554, 0.2821], ["Nd", 0.7288, 0.1527, 0.4379], ["O", 0.9282, 0.2591, 0.2213], ["Y", 0.0308, 0.9222, 0.8422], ["O", 0.5576, 0.5169, 0.4549], ["Nd", 0.8695, 0.5672, 0.8281], ["O", 0.6718, 0.408, 0.3855], ["O", 0.2908, 0.3937, 0.3288], ["O", 0.9722, 0.1072, 0.5617], ["Y", 0.6804, 0.2262, 0.7914], ["O", 0.4502, 0.3736, 0.6934], ["O", 0.4687, 0.1787, 0.7965], ["Nd", 0.4109, 0.2834, 0.8535], ["O", 0.1818, 0.8437, 0.3065], ["O", 0.7422, 0.4179, 0.7561], ["O", 0.0854, 0.5998, 0.4096], ["O", 0.2715, 0.3909, 0.5479], ["Y", 0.7484, 0.0066, 0.5537], ["O", 0.6549, 0.2872, 0.6369], ["O", 0.8928, 0.5768, 0.6511], ["O", 0.7455, 0.0799, 0.759], ["O", 0.2379, 0.5812, 0.7723], ["Y", 0.3646, 0.5008, 0.7237], ["O", 0.7507, 0.8046, 0.5448], ["O", 0.6779, 0.9392, 0.3163], ["O", 0.7776, 0.2128, 0.5486], ["O", 0.0637, 0.485, 0.5521], ["O", 0.1878, 0.1173, 0.8811], ["Y", 0.3501, 0.0626, 0.4574], ["Y", 0.5599, 0.1678, 0.5631], ["O", 0.8785, 0.0854, 0.4664], ["O", 0.0261, 0.7946, 0.5359], ["O", 0.3081, 0.3732, 0.8027], ["Y", 0.6764, 0.4774, 0.6842], ["Y", 0.681, 0.4188, 0.477], ["Nd", 0.0296, 0.4685, 0.7247], ["O", 0.3511, 0.7425, 0.8725], ["Y", 0.3898, 0.8538, 0.6572], ["O", 0.9611, 0.1266, 0.3259], ["O", 0.2553, 0.7503, 0.5897], ["O", 0.0668, 0.7522, 0.8623], ["O", 0.8838, 0.995, 0.8384], ["O", 0.3001, 0.5916, 0.2291], ["Y", 0.7138, 0.6145, 0.3847], ["O", 0.4809, 0.3116, 0.5348], ["O", 0.1721, 0.9535, 0.7792], ["O", 0.9835, 0.0346, 0.732], ["O", 0.2018, 0.4119, 0.6648], ["O", 0.6805, 0.3375, 0.867], ["O", 0.2588, 0.1409, 0.6295], ["O", 0.87, 0.8253, 0.2638], ["Y", 0.3995, 0.3513, 0.6045], ["O", 0.5541, 0.0915, 0.2595], ["Nd", 0.0234, 0.1213, 0.6469], ["Nd", 0.9688, 0.9385, 0.4805], ["O", 0.0372, 0.9601, 0.3887], ["O", 0.9887, 0.8875, 0.6293], ["O", 0.4796, 0.0358, 0.3887], ["O", 0.6356, 0.6255, 0.3018], ["Y", 0.9771, 0.7192, 0.2627], ["Y", 0.1841, 0.9312, 0.5922], ["O", 0.8221, 0.5124, 0.5416], ["O", 0.3863, 0.6739, 0.445], ["Nd", 0.035, 0.2887, 0.5073], ["O", 0.7335, 0.7068, 0.6949], ["Y", 0.3692, 0.5722, 0.8397], ["Y", 0.096, 0.7966, 0.3848], ["Y", 0.3778, 0.8206, 0.5162], ["O", 0.7483, 0.2364, 0.3492], ["Y", 0.2238, 0.5308, 0.3842], ["Nd", 0.2324, 0.7884, 0.8039], ["O", 0.425, 0.6802, 0.6673], ["O", 0.5542, 0.9869, 0.6035], ["O", 0.8695, 0.4784, 0.259], ["O", 0.4975, 0.0323, 0.7113], ["Y", 0.8536, 0.9125, 0.3354], ["Y", 0.6169, 0.7387, 0.6273], ["O", 0.3547, 0.2136, 0.3973], ["O", 0.7613, 0.9681, 0.6423], ["O", 0.924, 0.3415, 0.7979], ["Y", 0.8472, 0.6907, 0.5857], ["Y", 0.9532, 0.1612, 0.7894], ["Y", 0.8711, 0.4, 0.6004], ["Y", 0.6989, 0.1105, 0.6729], ["O", 0.126, 0.686, 0.2209], ["Y", 0.2594, 0.5526, 0.5955], ["Nd", 0.5258, 0.8545, 0.3847], ["O", 0.5765, 0.1973, 0.4759], ["Y", 0.5779, 0.7047, 0.4867], ["Y", 0.894, 0.4581, 0.365], ["Y", 0.0759, 0.478, 0.2397], ["O", 0.703, 0.7968, 0.4087], ["O", 0.0626, 0.4567, 0.3217], ["O", 0.8666, 0.3832, 0.4509], ["O", 0.506, 0.5133, 0.8826], ["O", 0.4598, 0.6919, 0.5579], ["O", 0.2244, 0.8925, 0.6753], ["O", 0.9066, 0.6574, 0.3417], ["Nd", 0.327, 0.808, 0.2568], ["Y", 0.7926, 0.1418, 0.2882], ["Nd", 0.7248, 0.8396, 0.7676], ["O", 0.9079, 0.2826, 0.6649], ["O", 0.1925, 0.1142, 0.4856], ["O", 0.2301, 0.8403, 0.4561], ["Nd", 0.9888, 0.8062, 0.711], ["O", 0.5153, 0.665, 0.7816], ["Nd", 0.3462, 0.115, 0.7173], ["O", 0.8582, 0.7496, 0.799], ["O", 0.8758, 0.663, 0.4453], ["O", 0.3637, 0.0041, 0.5395], ["O", 0.3759, 0.6922, 0.3282], ["Nd", 0.5245, 0.2162, 0.3411], ["O", 0.175, 0.3429, 0.4307], ["H", 0.5511, 0.1221, 0.2245], ["H", 0.9538, 0.2093, 0.1979], ["H", 0.797, 0.4308, 0.2345], ["H", 0.7158, 0.6917, 0.2804], ["H", 0.1535, 0.135, 0.9128], ["H", 0.3471, 0.7722, 0.9074], ["H", 0.7023, 0.3168, 0.901], ["H", 0.5622, 0.5558, 0.9125]]}, "structure_after_r2scan": {"lattice_angstrom": [[11.424, 0.0, 0.0], [-5.712, 9.894, 0.0], [0.0, 0.0, 25.555]], "sites_fractional": [["W", 0.1302, 0.6402, 0.0533], ["Se", 0.7977, 0.3062, 0.9868], ["Se", 0.7986, 0.3064, 0.1175], ["W", 0.2977, 0.9735, 0.0533], ["Se", 0.9644, 0.6393, 0.9869], ["Se", 0.9631, 0.6394, 0.1184], ["W", 0.1325, 0.1392, 0.0521], ["Se", 0.7978, 0.8054, 0.9865], ["Se", 0.7979, 0.8073, 0.1181], ["W", 0.2991, 0.4748, 0.0533], ["Se", 0.9656, 0.1393, 0.9862], ["Se", 0.9649, 0.138, 0.1157], ["W", 0.4655, 0.8079, 0.0535], ["Se", 0.133, 0.4751, 0.9872], ["Se", 0.1297, 0.4721, 0.1173], ["W", 0.4649, 0.3071, 0.0531], ["Se", 0.1309, 0.971, 0.9875], ["Se", 0.1302, 0.9724, 0.1185], ["W", 0.6315, 0.6408, 0.0528], ["Se", 0.2994, 0.309, 0.988], ["Se", 0.2977, 0.3064, 0.1184], ["W", 0.7973, 0.972, 0.0515], ["Se", 0.4643, 0.6423, 0.9882], ["Se", 0.4657, 0.6408, 0.119], ["W", 0.6314, 0.1398, 0.0523], ["Se", 0.2975, 0.8072, 0.9888], ["Se", 0.2979, 0.8066, 0.1189], ["W", 0.7983, 0.4733, 0.0525], ["Se", 0.4636, 0.1399, 0.9874], ["Se", 0.4658, 0.1405, 0.1181], ["W", 0.9637, 0.8053, 0.0526], ["Se", 0.6315, 0.4737, 0.9879], ["Se", 0.6322, 0.4741, 0.1183], ["W", 0.9646, 0.3062, 0.0516], ["Se", 0.6301, 0.9725, 0.9868], ["Se", 0.6335, 0.9749, 0.1182], ["O", 0.6142, 0.5494, 0.6141], ["Y", 0.0179, 0.6122, 0.494], ["O", 0.0303, 0.6624, 0.7614], ["O", 0.5974, 0.9246, 0.4872], ["Y", 0.1786, 0.1932, 0.3815], ["Y", 0.3569, 0.3515, 0.4844], ["Y", 0.409, 0.5483, 0.284], ["Nd", 0.7237, 0.1449, 0.4399], ["O", 0.9335, 0.2569, 0.22], ["Y", 0.0411, 0.9349, 0.8395], ["O", 0.563, 0.5157, 0.4582], ["Nd", 0.8781, 0.5858, 0.8282], ["O", 0.6645, 0.3936, 0.3864], ["O", 0.3013, 0.4043, 0.3399], ["O", 0.9839, 0.1076, 0.56], ["Y", 0.6927, 0.2376, 0.7956], ["O", 0.4584, 0.3684, 0.6996], ["O", 0.4832, 0.1931, 0.794], ["Nd", 0.4039, 0.2932, 0.8444], ["O", 0.1672, 0.8242, 0.3106], ["O", 0.7698, 0.4266, 0.7556], ["O", 0.0888, 0.5935, 0.4115], ["O", 0.2684, 0.3879, 0.5502], ["Y", 0.7551, 0.01, 0.5545], ["O", 0.6602, 0.2868, 0.6413], ["O", 0.8986, 0.5801, 0.6537], ["O", 0.7496, 0.084, 0.7599], ["O", 0.2365, 0.5893, 0.7658], ["Y", 0.367, 0.4982, 0.7224], ["O", 0.757, 0.8061, 0.5468], ["O", 0.7207, 0.9765, 0.3271], ["O", 0.781, 0.213, 0.5545], ["O", 0.0669, 0.4845, 0.5544], ["O", 0.1988, 0.1307, 0.8803], ["Y", 0.3576, 0.0592, 0.4551], ["Y", 0.5582, 0.1676, 0.566], ["O", 0.8796, 0.0856, 0.4675], ["O", 0.0271, 0.796, 0.5348], ["O", 0.2922, 0.3761, 0.799], ["Y", 0.6828, 0.4796, 0.6865], ["Y", 0.6865, 0.418, 0.4796], ["Nd", 0.0108, 0.4694, 0.7311], ["O", 0.353, 0.7578, 0.8657], ["Y", 0.3929, 0.8481, 0.6585], ["O", 0.0079, 0.1259, 0.3296], ["O", 0.2588, 0.7516, 0.5895], ["O", 0.0763, 0.7662, 0.8615], ["O", 0.8936, 0.0065, 0.8386], ["O", 0.2859, 0.5793, 0.23], ["Y", 0.7026, 0.598, 0.384], ["O", 0.4829, 0.3142, 0.5413], ["O", 0.1853, 0.9692, 0.778], ["O", 0.981, 0.026, 0.7318], ["O", 0.2313, 0.3909, 0.657], ["O", 0.6871, 0.3706, 0.8654], ["O", 0.2636, 0.1321, 0.6326], ["O", 0.8696, 0.8265, 0.2665], ["Y", 0.3939, 0.3474, 0.6126], ["O", 0.4739, 0.0485, 0.2593], ["Nd", 0.0324, 0.1172, 0.6458], ["Nd", 0.9829, 0.9562, 0.487], ["O", 0.0345, 0.9461, 0.399], ["O", 0.9954, 0.8901, 0.6289], ["O", 0.4975, 0.0221, 0.3939], ["O", 0.6259, 0.6327, 0.3036], ["Y", 0.9688, 0.7144, 0.2643], ["Y", 0.1882, 0.9182, 0.5947], ["O", 0.8266, 0.5119, 0.5453], ["O", 0.3965, 0.6738, 0.4443], ["Nd", 0.0321, 0.2935, 0.507], ["O", 0.7428, 0.7157, 0.6968], ["Y", 0.3617, 0.5819, 0.8347], ["Y", 0.0906, 0.7865, 0.3887], ["Y", 0.3855, 0.8225, 0.5159], ["O", 0.7598, 0.2359, 0.3546], ["Y", 0.2317, 0.53, 0.3886], ["Nd", 0.2327, 0.7965, 0.7973], ["O", 0.4256, 0.6738, 0.6661], ["O", 0.556, 0.9826, 0.6045], ["O", 0.86, 0.4818, 0.2472], ["O", 0.4995, 0.0234, 0.7116], ["Y", 0.8675, 0.9117, 0.3411], ["Y", 0.6222, 0.7413, 0.6278], ["O", 0.3592, 0.1763, 0.3838], ["O", 0.7705, 0.973, 0.6431], ["O", 0.9301, 0.3423, 0.804], ["Y", 0.8509, 0.6914, 0.5872], ["Y", 0.9581, 0.166, 0.787], ["Y", 0.8764, 0.4011, 0.6038], ["Y", 0.7056, 0.1127, 0.6739], ["O", 0.1196, 0.6902, 0.2172], ["Y", 0.2647, 0.5504, 0.5957], ["Nd", 0.5404, 0.8473, 0.3822], ["O", 0.5764, 0.1952, 0.4796], ["Y", 0.5884, 0.7092, 0.4871], ["Y", 0.8901, 0.4546, 0.3741], ["Y", 0.0655, 0.4801, 0.2375], ["O", 0.7069, 0.7886, 0.4098], ["O", 0.0326, 0.4241, 0.319], ["O", 0.875, 0.3719, 0.457], ["O", 0.4749, 0.5034, 0.885], ["O", 0.4628, 0.69, 0.5576], ["O", 0.225, 0.8822, 0.6797], ["O", 0.898, 0.6494, 0.3429], ["Nd", 0.3147, 0.8032, 0.2613], ["Y", 0.8703, 0.1835, 0.3026], ["Nd", 0.7321, 0.847, 0.7665], ["O", 0.9216, 0.289, 0.6697], ["O", 0.2076, 0.1317, 0.4743], ["O", 0.2327, 0.836, 0.4578], ["Nd", 0.9914, 0.8151, 0.7117], ["O", 0.5197, 0.6677, 0.7814], ["Nd", 0.3571, 0.1106, 0.7164], ["O", 0.861, 0.7604, 0.8002], ["O", 0.8646, 0.6218, 0.4441], ["O", 0.3639, 0.0037, 0.5403], ["O", 0.3765, 0.6951, 0.3277], ["Nd", 0.5362, 0.1914, 0.3396], ["O", 0.1825, 0.351, 0.4376], ["H", 0.4996, 0.0889, 0.2251], ["H", 0.9568, 0.1986, 0.201], ["H", 0.7849, 0.4352, 0.2237], ["H", 0.7073, 0.6998, 0.2834], ["H", 0.155, 0.1665, 0.902], ["H", 0.3337, 0.7829, 0.8992], ["H", 0.7, 0.356, 0.9016], ["H", 0.5626, 0.5653, 0.899]]}, "definitions": "The barrier for holes is the channel's valence edge less the insulator's, and that for electrons is the insulator's conduction edge less the channel's. By our own rule, the glass's valence edge passes over one filled level for every 20 anions, which in oxides usually puts it 0.2 to 0.7 eV under the highest, and with nitrogen can put it further. Its conduction edge passes over up to as many empty levels that are spread over fewer than ten atoms.", "run_times": ["r²SCAN and HSE06 on the channel in our DFT code, 2 runs (3 to 12 atoms): 24 to 45 s each on 16 vCPUs (AMD EPYC, Intel Xeon).", "melt, quench and vibrations of the glass with PET-MAD, 6 runs (100 atoms): 1,949 to 3,194 s each on 4 vCPUs (AMD EPYC).", "r²SCAN relaxation of the glass in our DFT code, 6 runs (100 atoms): 125 to 705 s each on 16 vCPUs (AMD EPYC).", "levels of the glass in our DFT code, once with HSE06 and twice with dielectric-dependent PBE0, 6 runs (100 atoms): 237 to 841 s each on 16 vCPUs (AMD EPYC, Intel Xeon).", "melt and quench of the film with PET-MAD, 16 runs (127 atoms): 1,577 to 3,429 s each on 4 vCPUs (AMD EPYC).", "relaxation of the sheet on the film with PET-MAD and D3, 16 runs (163 atoms): 368 to 1,013 s each on 4 vCPUs (AMD EPYC).", "r²SCAN+rVV10 relaxation of the stack in our DFT code, 16 runs (163 atoms): 98 to 196 s each on 16 vCPUs (AMD EPYC, Intel Xeon)."]}